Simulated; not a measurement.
{"formula": "BaCuScTe3", "space_group": "Cmcm", "property": "electric field gradients and quadrupole couplings", "method": {"name": "r²SCAN+rVV10", "program": "dft", "known_error": "In our tests on 74 crystals, 83 quadrupole couplings of various elements lay typically 10% from the measured ones, and within 25% four times in five, though small ones can be far off."}, "notes": ["The gradients are for atoms at rest. Vzz is the tensor's principal value of largest size. A coupling is the size of eQVzz/h, for the isotope's tabulated quadrupole moment Q (Stone, IAEA, INDC(NDS)-0833, 2021). A site's number counts its element's sites in the structure's order.", "Spin–orbit coupling is left out, which can move the gradients at and beside Te. In our tests it moved some heavy elements' by next to nothing, and Bi's in Bi₂Se₃ by over half.", "The remaining notes are on the crystal's structure and ground state.", "r²SCAN+rVV10 puts Cu's and Ag's filled d levels too high, so such a compound's gap is typically 0.6 to 1.1 eV too narrow, and can close.", "With spin–orbit coupling a gap in r²SCAN+rVV10 is usually too narrow, so it needn't be nearer the real one than the gap without."], "caution": "Some of these results are doubtful; see the notes after them.", "values": {"sites": {"Ba": {"Vzz_1e21_V_per_m2": 0.81, "asymmetry": 0.74, "isotope": "137Ba", "quadrupole_coupling_size_MHz": 4.65, "highest_NQR_line_MHz": 2.53}, "Cu": {"Vzz_1e21_V_per_m2": 0.33, "asymmetry": 0.91, "Vzz_axis": "along a", "isotope": "63Cu", "quadrupole_coupling_size_MHz": 1.75, "highest_NQR_line_MHz": 0.987}, "Sc": {"Vzz_1e21_V_per_m2": -0.66, "asymmetry": 0.88, "isotope": "45Sc", "quadrupole_coupling_size_MHz": 3.51, "highest_NQR_line_MHz": 0.691}, "Te1": {"Vzz_1e21_V_per_m2": 5.78, "asymmetry": 0.75}, "Te2": {"Vzz_1e21_V_per_m2": 8.02, "asymmetry": 0.52}}}, "structure": {"cell": {"a": 4.317, "b": 14.66, "c": 10.984}, "sites": [["Ba", "4c", 0, 0.2485, 0.25], ["Cu", "4c", 0, 0.5344, 0.25], ["Sc", "4a", 0, 0, 0], ["Te", "4c", 0, 0.9329, 0.25], ["Te", "8f", 0, 0.3672, 0.5523]], "relaxed_in": "r²SCAN+rVV10", "starting_structure": "a calculated one from the Open Quantum Materials Database"}, "ground_state": {"method": "r²SCAN+rVV10", "program": "dft", "energy_above_hull_meV_per_atom": 0, "magnetic_order": "none"}, "notes_on_the_results": {"notes": ["By Löwdin's projections, Cu's d orbitals hold 9.82 electrons, and dxy + dx²−y² − (dxz + dyz)/2 − dz² is −0.01, with z along the axis of Vzz. These counts move charge from anions to cations, so they compare only between sites with like neighbours, and to about 0.03 electron. A positive imbalance makes Vzz more positive, but uneven p orbitals, which aren't counted, often outweigh it.", "Where the asymmetry is near 1, Vzz's sign and axis say little.", "The remaining notes are on the crystal's structure and ground state.", "The crystal's relaxation began in space group Pnma with 24 atoms in the primitive cell, and ended within 0.03 Å of the higher symmetry of space group Cmcm."]}, "run_times": {"this_property": ["r²SCAN+rVV10 single point with electric field gradients (12 atoms, 120 k-points): 34 s on 4 vCPUs (Intel Xeon).", "r²SCAN+rVV10 single point (12 atoms, 120 k-points): 39 s on 4 vCPUs (Intel Xeon).", "Together these used 4.9 vCPU-minutes."]}}